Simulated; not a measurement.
{"formula": "GdSI", "space_group": "Pmmn", "property": "altermagnetism and spin splitting", "method": {"name": "r²SCAN+rVV10", "program": "dft", "known_error": "Its classing of a given order agreed with a second analysis for all 137 antiferromagnets in our tests, so it is as sure as the calculated order and structure."}, "notes": ["In the calculated order, spins are opposed in half of the Gd–Gd pairs at 4.12 Å and in all at 4.23 Å. The real crystal's pattern can be another.", "The values leave out spin–orbit coupling.", "The remaining notes are on the crystal's structure and ground state.", "The gap in r²SCAN+rVV10 is typically 20 to 30% too narrow, by our tests.", "With spin–orbit coupling a gap in r²SCAN+rVV10 is usually too narrow, so it needn't be nearer the real one than the gap without.", "r²SCAN+rVV10 can choose the wrong magnetic order, or give one to a crystal that really has none."], "structure": {"origin_choice": 2, "cell": {"a": 4.232, "b": 5.376, "c": 9.202}, "sites": [["Gd", "2a", 0.25, 0.25, 0.1248], ["S", "2b", 0.25, 0.75, 0.0688], ["I", "2b", 0.25, 0.75, 0.6346]], "relaxed_in": "r²SCAN+rVV10", "starting_structure": "a calculated one from the Materials Project"}, "values": {"is_altermagnet": false, "largest_spin_moment_within_a_sphere_μB": 6.97}, "ground_state": {"method": "r²SCAN+rVV10", "program": "dft", "energy_above_hull_meV_per_atom": 14, "magnetic_order": "antiferromagnetic"}, "notes_on_the_results": {"notes": ["It isn't an altermagnet, since a translation takes one spin's atoms to the other's, which makes the two spins' bands the same at every k-point. None of the orders that were searched is one.", "The remaining notes are on the crystal's structure and ground state.", "The crystal lies 14 meV per atom above another structure of this formula, one built by analogy with a form of SmSI, in space group R-3m."]}}